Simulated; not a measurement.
{"formula": "Nb5Si3", "space_group": "P6_3/mcm", "property": "surface energy and work function", "of": {"face": "(1 0 -1 1)", "termination": "half a plane of Nb, with Si at 0.59 Å beneath it as cut"}, "method": {"name": "r²SCAN on a slab", "program": "dft", "known_error": "In our r²SCAN tests, work functions were 0.2 eV too low on average and up to 0.7 (37 faces of 16 crystals), and five elements' mean surface energies within 21% of measurement; compounds' are untested."}, "notes": ["The surface stress is rough: in our test on one face of a metal, it went from 0.8 to 1.9 N/m with the mesh and the thickness.", "The cut leaves half of one plane on each side, and a face that ends in a whole plane can have very different values.", "The cut breaks 28.4 Nb–Nb (2.62 to 3.24 Å) and 28.4 Nb–Si (2.60 to 2.84 Å) bonds per nm², for the two new faces together.", "The slab is bare and stoichiometric. A learned potential (PET-OMat) chose its cut and starting positions, from which r²SCAN relaxed it. A reconstruction may have been missed, and no other thickness was tried.", "The remaining notes are on the crystal's structure and ground state.", "A real form can lie above another if it is made at high pressure or temperature. DFT can also misrank two forms, as r²SCAN puts rutile above anatase, and hcp Co above bcc."], "values": {"surface_energy_J_per_m2": 2.35, "work_function_eV": 3.88, "tensile_surface_stress_averaged_over_directions_N_per_m": 0.0, "outer_atoms_move_out_from_slab_middle_A": {"Nb": -0.77}}, "structure": {"cell": {"a": 7.557, "c": 5.25}, "sites": [["Nb", "4d", "1/3", "2/3", 0], ["Nb", "6g", 0.2506, 0, 0.25], ["Si", "6g", 0.607, 0, 0.25]], "relaxed_in": "r²SCAN", "starting_structure": "a calculated one from the Materials Project", "slab": {"atoms": 48, "thickness_A": 12.3, "surface_cell": {"a": 7.56, "b": 9.2, "gamma": 65.8}}}, "ground_state": {"method": "r²SCAN", "program": "dft", "energy_above_hull_meV_per_atom": 107, "magnetic_order": "none"}, "notes_on_the_results": {"notes": ["Another cut of this face gives 2.37 J/m², as the mean of its two sides.", "The remaining notes are on the crystal's structure and ground state.", "The crystal lies 107 meV per atom above another structure of this formula, a measured one (COD 1528784) in space group I4/mcm."]}, "run_times": {"this_property": ["The learned potential PET-OMat, first guess at the structure, which DFT may not use (16 atoms): 8 s on 4 vCPUs (Intel Xeon).", "The learned potential PET-OMat, screening and relaxations of candidate slabs, 4 runs (at most 112 atoms): from 49 s (1 face) to 2.9 min (11 faces) on 16 vCPUs (Intel Xeon), summing to 5.9 min.", "r²SCAN relaxation in a fixed cell, 3 runs (cell with vacuum): from 4 s (32 atoms, 25 k-points, 5 steps) to 5 s (48 atoms, 20 k-points, 9 steps) on one H100 GPU, summing to 14 s.", "r²SCAN relaxation in a fixed cell, 2 runs (cell with vacuum, 6 steps): 35 s (32 atoms, 35 k-points) and 2.0 min (48 atoms, 20 k-points) on 16 vCPUs (AMD EPYC).", "r²SCAN single point, 3 runs: from 26 s (16 atoms, 832 k-points) to 3.2 min (16 atoms, 768 k-points) on 4 vCPUs (Intel Xeon), summing to 4.7 min.", "r²SCAN single point, 5 runs: from 30 s (32 atoms, 88 k-points, cell with vacuum) to 1.9 min (48 atoms, 48 k-points, cell with vacuum) on 16 vCPUs, summing to 6.1 min.", "r²SCAN single point (32 atoms, 520 k-points): 4 s on one H100 GPU.", "Together these used 4.2 vCPU-hours and 18 s of an H100.", "These runs were for 5 cuts of its faces together."]}}